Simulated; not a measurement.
{"material": "Fm-3m Pt(111) on P6₃/mmc Er(0001)", "family": "joints between two conductors", "design": {"substrate": "Er", "film": "Pt", "fit": 1}, "method": "One abrupt interface between two stoichiometric slabs in vacuum, at 0 K, with the film strained to the substrate. Indices are on the axes of each space group's standard setting. Each crystal was relaxed beforehand in r²SCAN+rVV10 in VASP. The learned potential PET-MAD ranked its faces and endings, and with D3 chose the arrangement, and but for magnetic metals and some other magnets set the film's thinning and inner displacements and each slab's far face, which DFT holds as they are. r²SCAN+rVV10 in our DFT code (PAW, 480 eV, dipole correction) relaxed up to 6 Å on each side of the interface, and the same atoms of each slab alone, for up to three pairs of endings. The values are those of the pair with the highest work of separation less the cost of its two cuts, which is the potential's less what the bare slabs gain in DFT.", "check_against_measurements": {"summary": "The works were compared with published values for 30 pairs. The 6 pairs of solid elements, whose values rest on estimated surface energies, were 0.27 J/m² off (root mean square), but the 24 of a metal on a carbide, nitride or boride, mostly measured as liquid drops and then raised by 28% (the median by which the solid metals' calculated surface energies exceed their liquids' measured surface tensions), were 1.3 J/m² too high on average, and their differences hardly beat predicting none (1.15 against 1.26 J/m²). The work functions of 41 faces, nearly all of elements, were 0.31 eV off, and 0.11 eV too low on average. Works between other compounds, and the distance, are unchecked. About a fifth of the library was added after this comparison: most of its magnets, ordered alloys and semimetals, every crystal of over 24 atoms, and those with Pr, Nd or a noble gas.", "properties": {"work of separation": {"bar": "missed, with an error in a change of 1.18 J/m², against a bar of 0.45 and 1.44 for predicting no change", "least_change_taken_as_resolved": "1.45 J/m²"}, "contact potential": {"bar": "missed, with an error in a change of 0.41 eV, against a bar of 0.30 and 0.82 for predicting no change", "least_change_taken_as_resolved": "0.45 eV"}}}, "known_limit": "Where our DFT code holds a lanthanide's 4f shell in the core, it uses pslibrary's PAW files with an added f projector. That projector was set by agreement with VASP, so a repeat in VASP isn't wholly independent.", "warnings": ["The 4f electrons of Er are held in the core, as for a trivalent atom, by pslibrary's PAW files with an added f projector that was set by agreement with VASP.", "Nothing tests how far the two crystals would react in time, or whether this interface could be grown. Other faces, endings or oxygen contents can give very different values."], "caution": "Some of these results are doubtful; see the notes after them.", "substrate": {"formula": "Er", "space_group": "P6_3/mmc", "lattice_lengths_A": [3.568, 3.568, 5.516], "face": "(0001)", "cells_in_the_ending": 1, "outer_planes_before_relaxing": "Er, Er at 2.8 Å", "bare_work_function_eV": 3.39}, "film": {"formula": "Pt", "space_group": "Fm-3m", "lattice_lengths_A": [3.935, 3.935, 3.935], "face": "(111)", "cells_in_the_ending": 1, "outer_planes_before_relaxing": "Pt, Pt at 2.3 Å", "note": "The lattice lengths are the unstrained crystal's, and the bare levels the strained film's.", "bare_work_function_eV": 5.74}, "fit": "7 cells of Pt(111) on 4 of Er(0001), with [3-1-2] along [11-20], in 44.1 Å² and 62 atoms; the film is strained by −3.1% and −3.1% in the plane and +4.3% along its normal", "values": {"work_of_separation_J_per_m2": 5.48, "shortest_distance_across_A": 2.62, "contact_potential_eV": 2.35}, "standard_errors": {}, "definitions": {"work_of_separation_J_per_m2": "The energy to part the interface into two relaxed slabs, with the film still strained.", "shortest_distance_across_A": "The shortest distance between an atom of the substrate and one of the film.", "contact_potential_eV": "The film's work function less the substrate's, on the bare faces that join."}, "search": ["the learned potential PET-MAD, with D3's dispersion, relaxed 32 placings, and has a work of separation of 5.02 J/m² for this one", "Er ends, before relaxing and in one cell of its face, in Er, Er at 2.8 Å", "the potential has no spin, and was given Y in place of Er"], "other_endings": [], "bonding": "shortest distance across 2.62 Å (Pt–Er, the film's atom first); contacts within 1.17 times their covalent radii and 0.7 Å of both atoms' shortest: Pt–Er 43.1 per nm² at 2.62–3.18 Å", "structure": {"cell_A": [[7.137, 0.0, 0.0], [-3.568, 6.181, 0.0], [0.0, 0.0, 40.32]], "symbols": "Er Er Er Er Er Er Er Er Er Er Er Er Er Er Er Er Er Er Er Er Pt Pt Pt Pt Pt Pt Pt Pt Pt Pt Pt Pt Pt Pt Pt Pt Pt Pt Pt Pt Pt Pt Pt Pt Pt Pt Pt Pt Pt Pt Pt Pt Pt Pt Pt Pt Pt Pt Pt Pt Pt Pt", "substrate_atoms": 20, "positions_from_the_learned_potential_A": [[1.78, 1.02, 7.24], [0.0, 2.06, 10.01], [1.78, 1.03, 12.9], [0.01, 2.05, 15.78], [1.78, 1.03, 19.0], [0.0, 4.11, 7.24], [-1.78, 5.15, 10.01], [0.0, 4.12, 12.9], [-1.78, 5.17, 15.78], [-0.0, 4.1, 18.76], [5.35, 1.02, 7.24], [3.57, 2.06, 10.01], [5.35, 1.03, 12.9], [3.56, 2.06, 15.77], [5.33, 1.04, 18.76], [3.57, 4.11, 7.24], [1.78, 5.15, 10.01], [3.57, 4.12, 12.9], [1.78, 5.15, 15.72], [3.58, 4.14, 18.75], [3.38, 0.78, 33.08], [4.91, 0.48, 30.69], [1.85, 1.08, 28.33], [3.35, 0.75, 26.01], [4.84, 0.43, 23.47], [4.05, 2.3, 20.91], [-2.74, 6.07, 33.08], [-1.21, 5.78, 30.69], [6.44, 0.19, 28.33], [-2.78, 6.04, 26.02], [-1.25, 5.68, 23.7], [1.78, 1.03, 21.67], [-0.7, 4.31, 33.08], [0.83, 4.02, 30.69], [-2.23, 4.61, 28.33], [-0.73, 4.27, 25.95], [0.76, 3.97, 23.47], [0.44, 5.88, 20.88], [1.85, 5.19, 33.08], [3.38, 4.9, 30.69], [0.32, 5.49, 28.33], [1.82, 5.17, 25.92], [3.3, 4.84, 23.46], [3.08, 5.95, 20.88], [3.89, 3.42, 33.08], [-1.72, 3.13, 30.69], [2.36, 3.73, 28.33], [3.86, 3.42, 25.94], [5.35, 3.08, 23.41], [-1.83, 4.61, 20.92], [5.93, 1.66, 33.08], [0.32, 1.37, 30.69], [4.4, 1.96, 28.33], [5.87, 1.64, 25.96], [0.2, 1.31, 23.71], [-0.46, 2.36, 20.93], [1.34, 2.54, 33.08], [2.87, 2.25, 30.69], [-0.19, 2.84, 28.33], [1.3, 2.53, 26.02], [2.83, 2.24, 23.71], [1.82, 3.62, 20.88]], "relaxed_positions_A": [[1.78, 1.02, 7.24], [0.0, 2.06, 10.01], [1.78, 1.03, 12.9], [0.01, 2.05, 15.68], [1.79, 1.03, 18.94], [0.0, 4.11, 7.24], [-1.78, 5.15, 10.01], [0.0, 4.12, 12.9], [-1.77, 5.15, 15.68], [0.02, 4.11, 18.68], [5.35, 1.02, 7.24], [3.57, 2.06, 10.01], [5.35, 1.03, 12.9], [3.57, 2.06, 15.68], [5.34, 1.02, 18.67], [3.57, 4.11, 7.24], [1.78, 5.15, 10.01], [3.57, 4.12, 12.9], [1.79, 5.15, 15.61], [3.58, 4.14, 18.67], [3.32, 0.75, 32.96], [4.85, 0.46, 30.56], [1.79, 1.05, 28.21], [3.33, 0.75, 25.89], [4.85, 0.44, 23.38], [4.04, 2.33, 20.75], [-2.8, 6.05, 32.96], [-1.26, 5.76, 30.56], [6.38, 0.17, 28.21], [-2.81, 6.04, 25.89], [-1.25, 5.69, 23.6], [1.79, 1.03, 21.56], [-0.76, 4.29, 32.96], [0.78, 3.99, 30.56], [-2.29, 4.59, 28.21], [-0.75, 4.26, 25.84], [0.76, 3.98, 23.38], [0.47, 5.91, 20.77], [1.79, 5.17, 32.96], [3.32, 4.88, 30.56], [0.26, 5.47, 28.21], [1.79, 5.17, 25.81], [3.31, 4.86, 23.37], [3.11, 5.91, 20.76], [3.83, 3.4, 32.96], [-1.77, 3.11, 30.56], [2.3, 3.7, 28.21], [3.84, 3.42, 25.83], [5.36, 3.09, 23.26], [-1.78, 4.6, 20.75], [5.87, 1.64, 32.96], [0.27, 1.35, 30.56], [4.34, 1.94, 28.21], [5.85, 1.64, 25.84], [0.2, 1.33, 23.59], [-0.47, 2.33, 20.75], [1.28, 2.52, 32.96], [2.81, 2.23, 30.56], [-0.25, 2.82, 28.21], [1.28, 2.53, 25.89], [2.83, 2.26, 23.59], [1.79, 3.62, 20.77]], "largest_force_eV_per_A": 0.025}, "notes_on_the_results": {"warnings": ["Alone, the slab of Pt has rearranged, moving an atom of Pt by 1.5 Å. Its bare levels are that slab's, and the work is measured against it."]}, "run_times": ["structure search with the learned potential PET-MAD and D3 (62 atoms): 95 s on 16 vCPUs (AMD EPYC).", "r²SCAN+rVV10 relaxation of a slab in our DFT code, 3 runs (20 to 62 atoms): 59 to 404 s each on 16 vCPUs (AMD EPYC).", "r²SCAN+rVV10 single point of a slab in our DFT code, 3 runs (20 to 62 atoms): 38 to 415 s each on 16 vCPUs (AMD EPYC, Intel Xeon)."]}